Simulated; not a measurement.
{"material": "amorphous SiO₂/largely crystalline HfO₂ with an oxide layer of 75% P and 25% Nb", "family": "dipole layers between amorphous silica and largely crystalline hafnia", "design": {"dopant": "Nb", "codopant": "P", "share": 75}, "added_cations_1e14_per_cm2": {"Nb": 1.81, "P": 5.44}, "method": "Learned potentials made this structure. NEP89 quenched the two films, and PET-MAD relaxed them, and then, with every mass set to 25 u, melted the middle of the stack at 5000 K, held it at 3200 K for 4.5 ps, cooled it to 1400 K in 9 ps and then to 100 K, and relaxed it. r²SCAN at 500 eV (PAW, Γ point, dipole correction) then relaxed it for up to 12 steps, towards 0.12 eV/Å. Atoms tagged 0 stayed where the potentials put them, and those tagged 2 moved as one body. The undoped stacks' and crystalline oxides' values were calculated beforehand in the DFT code, with the same PAW files. A threshold shift is the vacuum step of a blank, which is the same stack with a layer of HfO₂, less this stack's. Each film's order is measured by the strongest Bragg peak of its outermost 12 cations, which is 1 in a perfect crystal. With only that many atoms, even a glass has a sizeable peak by chance. They are mostly atoms that are held during the melt, so either film can be less ordered nearer the layer. A cell counts only if a chain of bonds to oxygen joins the silica to the hafnia. By our own rule, a bond is within 1.25 times the sum of two covalent radii, or 3.1 Å for Ag, Cd, Hg, Tl, Pb, Bi and Po. This test wasn't applied to the blank's cells, or to those of the check against measurements. In trials with P alone, no chain of bonds joined the silica to the hafnia in 3 of 16 cells. The shift of such a cell is that of two separate faces with the oxide between them, and not of a bonded gate stack.", "check_against_measurements": "This method missed its check: for six elements, differences between mean shifts were 0.32 V off, where 0.25 was allowed and predicting no change gives 0.44. That supports a large change's direction, and not its size. The other quantities are unchecked. No measured shift was compared for Nb. No measured shift was compared for P.", "limits": "There is no silicon channel, gate metal or fixed charge, and the layer was put at the interface by hand. The potentials have no explicit long-range electrostatics. PET-MAD's energies favour large dipoles more than r²SCAN's do, so it probably exaggerates differences between layers. The slab's free faces can set its gap. The melt's height is fixed by an assumed volume for each oxide, which the added thickness mostly repeats.", "zero_of_the_shifts": "The blank only adds HfO₂ to HfO₂, which should shift nothing, yet its vacuum step lies 0.26 ± 0.05 V from that of the stack with no layer, for an unknown cause. So the zero of these shifts is unsure by about that much, and those from the blank were mostly more negative than the measured ones.", "threshold_shift_of_all_cells_V": {"mean": -0.595, "standard_error": 0.086, "cells": 114, "mean_from_the_stack_with_no_layer": -0.318}, "r2SCAN": {"vacuum_step_hafnia_less_silica_eV": -1.732, "slab_gap_eV": 2.916, "highest_filled_state_shares": {"O": 0.93, "Si": 0.0, "Hf": 0.01, "Nb": 0.0, "P": 0.06}, "lowest_empty_state_shares": {"O": 0.29, "Si": 0.0, "Hf": 0.03, "Nb": 0.66, "P": 0.01}, "threshold_shift_V": 0.052, "largest_force_left_eV_per_angstrom": 0.085, "dopants": {"Nb": {"effective_coordination_number": 4.89, "oxygen_bond_angstrom": 1.951, "share_of_its_oxygens_on_Si": 0.0, "share_of_its_oxygens_on_Hf": 0.45}, "P": {"effective_coordination_number": 3.85, "oxygen_bond_angstrom": 1.535, "share_of_its_oxygens_on_Si": 0.23, "share_of_its_oxygens_on_Hf": 0.27}}, "strongest_Bragg_peak_of_the_outermost": {"Hf": 1.0, "Si": 0.45}, "fewest_bonds_to_cut_to_part_the_films": 3, "Si_O_Si_bridges": 45, "oxygens_on_one_Si": 6, "O_O_bonds": 0}, "structure_from_the_learned_potentials": {"cell_angstrom": [10.5, 10.5, 31.0], "elements": "O O Si O O Si O Si Si O O O Si O O O O O O O O O O Si O O O O O Si Si O Si Si O O O O Si O O O O Si Si O Si Si Si O O Si Si O Si O O O Si O O O Si O Si O O Si O O O Si O O Hf O O O Hf O Hf O O O O O O Hf O O Hf O O O O O Hf O Hf O Hf O Hf O Hf Hf O Hf Hf Hf O Hf O O Hf O O Hf O Hf O Hf O O O O O O O O Hf Hf O Hf O O O O Hf O Hf O O O O O O Nb O P O O O O O O P P O O P O O O P O O O O Nb P O", "tags": "1011100100000111101111000110011001011110001000101000001011010010000110101212212112111221121111211222112222122221212121221122122111121112222112121111111111111111111111111111", "positions_angstrom": [[5.527, 4.181, 18.16], [4.267, 9.809, 9.086], [0.727, 0.065, 11.676], [9.983, 9.306, 16.273], [9.748, 10.303, 11.004], [1.011, 0.326, 7.039], [6.202, 9.382, 7.166], [8.295, 10.46, 11.807], [4.406, 6.244, 7.508], [1.91, 1.123, 5.937], [3.037, 5.492, 7.898], [6.726, 3.792, 5.478], [10.164, 8.204, 6.926], [1.012, 6.431, 10.404], [7.207, 1.039, 11.175], [1.071, 9.32, 12.672], [0.544, 1.542, 12.353], [7.624, 4.59, 7.896], [2.967, 8.077, 9.873], [4.898, 10.406, 15.78], [0.264, 3.715, 16.579], [2.038, 0.039, 10.711], [8.337, 10.475, 8.156], [10.288, 6.881, 9.468], [7.386, 8.302, 9.205], [1.988, 4.082, 9.689], [7.652, 8.992, 11.824], [5.408, 3.419, 7.76], [9.9, 5.67, 8.462], [2.404, 8.549, 13.159], [4.173, 4.979, 15.944], [10.489, 1.35, 7.744], [3.357, 1.663, 6.464], [2.138, 5.3, 10.758], [8.288, 2.269, 6.824], [1.915, 4.813, 12.29], [3.649, 5.907, 10.844], [3.618, 7.189, 18.393], [7.458, 7.82, 10.707], [9.252, 4.658, 5.974], [2.946, 2.609, 7.745], [0.332, 9.541, 6.313], [3.662, 8.288, 12.19], [2.288, 4.052, 8.073], [7.985, 3.82, 6.506], [8.599, 2.178, 9.46], [7.713, 2.54, 10.729], [4.647, 9.438, 7.545], [2.714, 9.66, 9.529], [0.233, 6.815, 6.291], [1.908, 10.267, 8.263], [6.268, 4.406, 8.749], [8.918, 1.454, 8.063], [4.84, 5.424, 6.142], [2.159, 5.501, 13.734], [10.433, 8.205, 8.54], [1.956, 7.102, 13.721], [6.621, 3.676, 10.199], [7.622, 9.087, 7.82], [8.932, 7.01, 10.539], [4.16, 0.255, 6.692], [5.475, 5.844, 8.716], [9.621, 2.074, 12.966], [4.175, 7.852, 7.298], [10.364, 5.351, 6.93], [8.543, 8.26, 6.767], [1.026, 4.237, 7.072], [4.166, 7.448, 10.903], [5.829, 7.399, 10.938], [4.233, 2.712, 5.548], [8.718, 3.012, 11.946], [5.255, 3.833, 6.163], [0.717, 7.055, 16.528], [6.751, 0.805, 25.462], [7.092, 2.572, 21.406], [6.754, 4.305, 25.472], [1.5, 0.803, 25.462], [4.134, 0.654, 18.209], [2.795, 9.546, 25.093], [8.652, 9.205, 20.788], [7.183, 5.873, 21.41], [9.521, 2.553, 23.702], [5.546, 0.755, 21.894], [7.628, 10.215, 16.674], [3.15, 2.838, 20.125], [9.192, 7.805, 25.514], [6.799, 6.052, 23.51], [4.685, 4.222, 20.002], [5.582, 4.236, 21.854], [6.796, 9.555, 23.504], [1.488, 6.125, 21.373], [8.123, 0.89, 21.692], [0.31, 0.85, 21.884], [8.654, 6.668, 20.506], [6.8, 2.562, 23.508], [2.897, 7.634, 21.792], [1.153, 5.503, 17.665], [1.548, 6.049, 23.51], [2.798, 2.549, 25.096], [6.752, 7.806, 25.463], [6.858, 9.714, 21.381], [8.167, 4.174, 21.4], [8.047, 9.552, 25.088], [4.268, 9.548, 23.702], [0.134, 0.803, 23.988], [8.048, 2.551, 25.092], [3.747, 9.404, 20.284], [8.048, 6.052, 25.095], [2.796, 6.047, 25.097], [0.133, 7.802, 23.989], [3.941, 7.799, 25.52], [4.291, 0.944, 20.223], [3.946, 4.297, 25.522], [5.458, 3.906, 15.819], [5.382, 7.799, 23.992], [0.368, 7.78, 21.81], [4.27, 6.05, 23.709], [9.589, 0.539, 20.303], [1.499, 7.799, 25.465], [0.136, 4.302, 23.992], [3.237, 5.564, 20.486], [1.972, 9.459, 21.455], [9.192, 0.8, 25.513], [9.519, 9.553, 23.697], [4.992, 6.332, 16.456], [3.94, 0.794, 25.515], [1.55, 2.559, 23.509], [6.222, 10.299, 19.48], [0.736, 4.28, 21.771], [9.622, 1.274, 16.91], [4.292, 7.43, 20.372], [5.387, 4.302, 23.996], [5.856, 7.896, 21.74], [1.488, 2.46, 21.233], [5.777, 6.035, 19.968], [4.272, 2.552, 23.709], [1.546, 9.55, 23.506], [9.196, 4.3, 25.516], [5.382, 0.8, 23.99], [0.974, 6.611, 19.405], [9.841, 7.962, 19.665], [1.503, 4.302, 25.47], [5.697, 2.442, 19.989], [9.52, 6.052, 23.706], [9.022, 7.18, 15.208], [3.587, 5.157, 14.448], [1.878, 2.5, 14.966], [5.741, 0.075, 17.575], [8.739, 0.706, 13.211], [9.757, 7.656, 16.366], [7.803, 3.745, 17.137], [0.695, 9.587, 19.962], [9.919, 2.928, 14.325], [0.96, 4.878, 14.647], [0.349, 2.08, 19.519], [6.209, 1.923, 17.137], [4.476, 7.575, 17.209], [0.724, 3.381, 15.107], [3.059, 9.596, 14.253], [5.335, 8.353, 14.344], [4.356, 9.19, 15.022], [8.344, 2.132, 19.43], [3.564, 8.351, 16.213], [10.147, 4.528, 18.723], [6.298, 3.443, 17.085], [5.608, 8.489, 17.636], [2.934, 4.82, 16.994], [9.231, 9.954, 18.534], [2.77, 0.845, 21.57], [9.466, 2.941, 18.172], [9.079, 10.344, 17.06], [9.188, 7.433, 17.788]]}, "structure_after_r2SCAN": {"cell_angstrom": [10.5, 10.5, 31.0], "elements": "O O Si O O Si O Si Si O O O Si O O O O O O O O O O Si O O O O O Si Si O Si Si O O O O Si O O O O Si Si O Si Si Si O O Si Si O Si O O O Si O O O Si O Si O O Si O O O Si O O Hf O O O Hf O Hf O O O O O O Hf O O Hf O O O O O Hf O Hf O Hf O Hf O Hf Hf O Hf Hf Hf O Hf O O Hf O O Hf O Hf O Hf O O O O O O O O Hf Hf O Hf O O O O Hf O Hf O O O O O O Nb O P O O O O O O P P O O P O O O P O O O O Nb P O", "tags": "1011100100000111101111000110011001011110001000101000001011010010000110101212212112111221121111211222112222122221212121221122122111121112222112121111111111111111111111111111", "positions_angstrom": [[5.024, 3.894, 18.497], [4.267, 9.809, 9.086], [0.674, 0.005, 11.691], [9.426, 9.002, 16.558], [9.703, 10.261, 10.99], [1.011, 0.326, 7.039], [6.202, 9.382, 7.166], [8.23, 10.398, 11.759], [4.406, 6.244, 7.508], [1.91, 1.123, 5.937], [3.037, 5.492, 7.898], [6.726, 3.792, 5.478], [10.164, 8.204, 6.926], [0.997, 6.418, 10.422], [7.165, 0.976, 11.096], [1.008, 9.211, 12.622], [0.452, 1.439, 12.454], [7.624, 4.59, 7.896], [2.97, 8.109, 9.963], [4.46, 10.088, 16.115], [-0.225, 3.635, 16.686], [1.986, 0.037, 10.721], [8.337, 10.475, 8.156], [10.288, 6.881, 9.468], [7.386, 8.302, 9.205], [1.965, 4.066, 9.687], [7.601, 8.93, 11.818], [5.408, 3.419, 7.76], [9.9, 5.67, 8.462], [2.247, 8.367, 13.218], [3.697, 4.739, 16.207], [10.489, 1.35, 7.744], [3.357, 1.663, 6.464], [2.085, 5.252, 10.798], [8.288, 2.269, 6.824], [1.819, 4.72, 12.318], [3.595, 5.859, 10.873], [3.049, 6.917, 18.693], [7.422, 7.77, 10.692], [9.252, 4.658, 5.974], [2.946, 2.609, 7.745], [0.332, 9.541, 6.313], [3.577, 8.115, 12.338], [2.288, 4.052, 8.073], [7.985, 3.82, 6.506], [8.599, 2.178, 9.46], [7.678, 2.495, 10.716], [4.647, 9.438, 7.545], [2.713, 9.677, 9.548], [0.233, 6.815, 6.291], [1.908, 10.267, 8.263], [6.268, 4.406, 8.749], [8.918, 1.454, 8.063], [4.84, 5.424, 6.142], [1.88, 5.337, 13.817], [10.433, 8.205, 8.54], [1.704, 6.942, 13.754], [6.608, 3.653, 10.188], [7.622, 9.087, 7.82], [8.905, 6.975, 10.526], [4.16, 0.255, 6.692], [5.475, 5.844, 8.716], [9.494, 1.953, 13.012], [4.175, 7.852, 7.298], [10.364, 5.351, 6.93], [8.543, 8.26, 6.767], [1.026, 4.237, 7.072], [4.114, 7.397, 10.984], [5.779, 7.371, 10.941], [4.233, 2.712, 5.548], [8.654, 2.918, 11.97], [5.255, 3.833, 6.163], [0.167, 6.766, 16.776], [6.23, 0.498, 25.807], [6.546, 2.284, 21.765], [6.233, 3.997, 25.817], [0.978, 0.496, 25.808], [3.62, 0.378, 18.547], [2.274, 9.238, 25.439], [8.131, 8.928, 21.106], [6.642, 5.586, 21.748], [9.0, 2.246, 24.048], [5.021, 0.451, 22.241], [7.119, 9.973, 17.022], [2.634, 2.541, 20.489], [8.671, 7.498, 25.86], [6.278, 5.744, 23.856], [4.162, 3.919, 20.333], [5.037, 3.936, 22.198], [6.275, 9.248, 23.85], [0.958, 5.817, 21.696], [7.595, 0.613, 21.982], [-0.227, 0.552, 22.226], [8.115, 6.396, 20.875], [6.279, 2.254, 23.854], [2.368, 7.323, 22.118], [0.653, 5.251, 17.929], [1.026, 5.742, 23.856], [2.277, 2.242, 25.441], [6.23, 7.499, 25.809], [6.347, 9.418, 21.718], [7.619, 3.882, 21.73], [7.526, 9.244, 25.434], [3.746, 9.24, 24.048], [-0.388, 0.496, 24.334], [7.527, 2.244, 25.438], [3.211, 9.106, 20.619], [7.527, 5.745, 25.441], [2.275, 5.74, 25.443], [-0.388, 7.495, 24.335], [3.42, 7.492, 25.866], [3.758, 0.642, 20.569], [3.425, 3.99, 25.868], [4.967, 3.644, 16.137], [4.861, 7.492, 24.338], [-0.155, 7.474, 22.155], [3.749, 5.742, 24.055], [9.079, 0.257, 20.614], [0.978, 7.492, 25.811], [-0.385, 3.995, 24.338], [2.702, 5.269, 20.791], [1.44, 9.152, 21.799], [8.671, 0.492, 25.859], [8.998, 9.246, 24.042], [4.51, 6.06, 16.81], [3.419, 0.487, 25.861], [1.029, 2.252, 23.854], [5.707, 9.997, 19.828], [0.221, 3.974, 22.118], [9.167, 0.976, 17.191], [3.756, 7.139, 20.691], [4.866, 3.994, 24.342], [5.32, 7.598, 22.077], [0.958, 2.153, 21.569], [5.24, 5.737, 20.306], [3.751, 2.244, 24.054], [1.025, 9.243, 23.852], [8.674, 3.993, 25.861], [4.86, 0.492, 24.336], [0.428, 6.31, 19.732], [9.312, 7.663, 19.998], [0.982, 3.994, 25.816], [5.178, 2.141, 20.329], [8.999, 5.745, 24.052], [8.417, 6.859, 15.552], [3.217, 4.977, 14.684], [1.558, 2.422, 15.283], [5.229, -0.199, 17.921], [8.61, 0.589, 13.196], [9.195, 7.353, 16.669], [7.298, 3.465, 17.434], [0.167, 9.28, 20.313], [9.657, 2.729, 14.431], [0.61, 4.716, 14.644], [-0.147, 1.771, 19.85], [5.684, 1.655, 17.471], [3.95, 7.298, 17.532], [0.377, 3.28, 15.274], [2.777, 9.33, 14.446], [4.961, 7.989, 14.745], [3.963, 8.864, 15.334], [7.855, 1.851, 19.669], [3.077, 8.067, 16.488], [9.707, 4.19, 18.963], [5.784, 3.171, 17.406], [5.061, 8.207, 18.022], [2.425, 4.593, 17.221], [8.757, 9.669, 18.84], [2.237, 0.537, 21.912], [8.963, 2.628, 18.413], [8.581, 10.055, 17.37], [8.682, 7.136, 18.114]]}, "notes_on_the_results": {"note": "This is one small cell. Its step scatters from cell to cell by 0.6 to 1.2 V, depending on the layer, so only the mean of many is a prediction. A state's shares are as the DFT code divides it among the atoms, and another division would give other shares. In 30 of the 114 cells in the mean, cutting 3 bonds or fewer would part the two films. The other 84 have a mean shift of −0.62 ± 0.10 V."}, "run_times": ["melt and quench of 2 cells with the learned potential PET-MAD, 64 runs (172 atoms): 2,128 to 6,033 s each on 4 vCPUs (AMD EPYC, Intel Xeon).", "r²SCAN relaxation, 127 runs (172 atoms): 105 to 955 s each on 16 vCPUs (AMD EPYC, Intel Xeon).", "HSE06 single point, 3 runs (172 atoms): 422 to 523 s each on 16 vCPUs (AMD EPYC, Intel Xeon)."]}